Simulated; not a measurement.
{"formula": "CsAgPuCl5", "space_group": "C2/c", "property": "magnetic ordering temperature, exchange couplings and magnons", "method": {"name": "r²SCAN+U (U = 1 eV on Pu) fit to collinear orders' energies, with a classical Monte Carlo", "program": "The DFT code and UppASD 6.0.2", "known_error": "Our tests had too few crystals with such spins to give its error."}, "notes": ["These values belong to the calculated collinear order, which may well not be the real one, and another order would have others.", "The couplings are from the energies of collinear orders, with the relaxed crystal held. 14 runs were made, in cells of up to 32 atoms. The k-meshes have 9 to 18 points.", "The Curie–Weiss temperature is much rougher than an ordering temperature, and can have the wrong sign where couplings compete.", "With the same couplings, quantum spins S would have mean-field and Curie–Weiss temperatures (S + 1)/S times as large as these classical ones.", "With a U the couplings and magnons may still be too strong. Classical spins order too low, which can hide that in the temperature.", "The remaining notes are on the crystal's structure and ground state.", "With spin–orbit coupling a gap in r²SCAN+U is usually too narrow, so it needn't be nearer the real one than the gap without.", "r²SCAN+U can choose the wrong magnetic order, or give one to a crystal that really has none."], "caution": "The crystal's structure or ground state is in some doubt; see the notes after the results.", "values": {"curie_temperature_K": null}, "structure": {"cell": {"a": 8.992, "b": 12.552, "c": 10.39, "beta": 109.54}, "sites": [["Cs", "4e", 0, 0.3476, 0.25], ["Ag", "4e", 0, 0.6867, 0.25], ["Pu", "4a", 0, 0, 0], ["Cl", "4e", 0, 0.0723, 0.25], ["Cl", "8f", 0.1011, 0.1997, 0.589], ["Cl", "8f", 0.1962, 0.4327, 0.9382]], "relaxed_in": "r²SCAN+U (U = 1 eV on Pu)", "starting_structure": "a calculated one from the Alexandria database"}, "ground_state": {"method": "r²SCAN+U", "program": "dft", "energy_above_hull_meV_per_atom": 28, "magnetic_order": "ferromagnetic", "kind_of_order_is_decided_in_this_method": false}, "notes_on_the_results": {"notes": ["Because of the f moments of Pu, none of the figures below is given as a value.", "They are fitted to E = −Σ J e·e over pairs of unit vectors, so a positive J favours parallel spins. There are 6 couplings, out to 9.0 Å, which take in those of longer bonds. Of the couplings, 2 are too small to tell from none, and taken as none. The fit misses the energies by 0.01 meV per spin, where those energies span 2.7 meV per spin. The spins are Pu 5.0 μB, by the orders' net moments. Spin–orbit coupling is left out, and the functional describes the f moments of Pu badly, so what follows may be far from the truth.", "The chief couplings in meV, each with the first atom's number of such neighbours: Pu–Pu +1.29 (2 at 5.19 Å), +0.03 (2 at 7.72 Å), +0.01 (4 at 8.42 Å), +0.01 (2 at 8.75 Å).", "All of one atom's couplings add up to: Pu +2.70 meV.", "In the model this order is stable against every small turn, so no spiral, canting or other order lies lower.", "In a classical Monte Carlo (UppASD) it orders at 3.0 K, against 10 K in mean field. The Curie–Weiss temperature is +10 K for these classical spins.", "Magnons, by UppASD's linear spin-wave theory without anisotropy: their band is 2.1 meV wide, and the stiffness D of ħω = Dq² is 1.9 meV Å², the geometric mean of three principal values that run from 0.70 to 14. That is an exchange stiffness A of 0.01 pJ/m.", "The remaining notes are on the crystal's structure and ground state.", "The ground state's moments on plutonium are the spins alone, without the orbital moments that spin–orbit coupling brings. The real moments on plutonium, and their order, may be quite different, or they may vanish.", "The magnetic order is undecided, since the lowest states are too close to rank with confidence."]}, "run_times": {"this_property": ["r²SCAN+U single point, 13 runs (spin-polarised): from 52 s (16 atoms, 18 k-points) to 2.9 min (32 atoms, 12 k-points) on 16 vCPUs (Intel Xeon), summing to 22 min.", "r²SCAN+U single point (16 atoms, 18 k-points, spin-polarised): 1.8 min on 4 vCPUs (Intel Xeon).", "UppASD, classical Heisenberg Monte Carlo temperature scan with the model's ground state and spin waves (2 spins and 10 couplings per cell, supercells of some thousands of spins): 15 s on 16 vCPUs (Intel Xeon).", "Together these used 6.0 vCPU-hours."]}}